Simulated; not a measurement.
{"formula": "Li2Ti2CoRhSi2", "space_group": "P-4m2", "property": "relaxed structure and formation energy", "method": {"name": "r²SCAN", "program": "dft", "known_error": "On alloys and other crystals with few anions or none in our tests, it missed measured formation enthalpies by 0.05 eV per atom and volumes by 1.5% on average. Its competing phases and elements may have used any of our builds. Put on one zero, their energies agreed within 0.13 meV per atom in nine of ten, but about one magnetic run in fifty ended in another state."}, "notes": ["A learned potential took the relaxation's first steps, and DFT finished it. No distortion of lower symmetry was looked for, except any that an order of spins or orbitals brings, so the crystal may be unstable against one.", "The hull is built from a list of measured and predicted phases of these elements, in the same method. Most of those were relaxed by a learned potential and then loosely by DFT, which in a few left the potential's cell as it was.", "In our tests the cohesive energies of 22 transition metals missed by 0.4 eV per atom on average, and a compound carries its elements' errors in proportion.", "A label such as Li1 counts that element's sites, in the structure's order.", "Our list of phases has no other structure of this formula, so none was compared.", "r²SCAN puts the magnetic metals Cr, Fe and Co too low in energy beside many of their compounds, so one that has been made can seem unstable, most of all where that element is among its competing phases. In our tests, the formation energies of CoSb, Co₂P, Zr₂Co, HfCo₂, FeGe, FeSi and Cr₃Si lay about 0.1 to 0.2 eV per atom above measured ones, but those of Pt's alloys with Cr or Fe (CrPt₃, FePt, FePt₃ and Fe₃Pt) lay about as far below.", "In an intermetallic compound, boride, carbide or silicide of a transition metal, the gap in r²SCAN can be too wide as well as too narrow."], "values": {"formation_energy_eV_per_atom": -0.705, "energy_above_hull_meV_per_atom": 7, "cohesive_energy_eV_per_atom": 4.71, "band_gap_eV": 1.2, "gap_is_direct": false, "least_direct_gap_eV": 1.59, "density_g_per_cm3": 5.51, "volume_Å3_per_atom": 12.35, "magnetic_order": "none", "dimensions_of_bonding": 3, "is_polar": false, "nearest_neighbours_Å": {"Li–Ti": 2.48, "Ti–Co": 2.48, "Li–Si": 2.5, "Rh–Si": 2.55}, "neighbours": {"Li1": "4 Ti at 2.48 Å, 4 Si at 2.50 Å, 4 Co at 2.90 Å and 2 Rh at 2.93 Å", "Li2": "4 Si at 2.55 Å, 4 Ti at 2.57 Å, 4 Rh at 2.90 Å and 2 Co at 2.93 Å", "Ti": "4 Li (2 at 2.48 and 2 at 2.57 Å), 2 Co at 2.48 Å, 2 Rh at 2.57 Å and 5 Si (1 at 2.81 and 4 at 2.90 Å)", "Co": "4 Ti at 2.48 Å, 4 Si at 2.50 Å and 6 Li (4 at 2.90 and 2 at 2.93 Å)", "Rh": "4 Si at 2.55 Å, 4 Ti at 2.57 Å and 6 Li (4 at 2.90 and 2 at 2.93 Å)", "Si": "4 Li (2 at 2.50 and 2 at 2.55 Å), 2 Co at 2.50 Å, 2 Rh at 2.55 Å and 5 Ti (1 at 2.81 and 4 at 2.90 Å)"}, "lowest_mixture_of_other_formulas": [{"formula": "LiTiRhSi", "space_group": "F-43m", "share_of_atoms": 0.5, "formation_energy_eV_per_atom": -0.837, "structure_is_from": "OQMD"}, {"formula": "LiTiCoSi", "space_group": "F-43m", "share_of_atoms": 0.5, "formation_energy_eV_per_atom": -0.588, "structure_is_from": "OQMD"}], "energy_above_that_mixture_meV_per_atom": 7}, "structure": {"cell": {"a": 4.106, "c": 5.857}, "sites": [["Li", "1a", 0, 0, 0], ["Li", "1c", 0.5, 0.5, 0.5], ["Ti", "2g", 0, 0.5, 0.2375], ["Co", "1b", 0.5, 0.5, 0], ["Rh", "1d", 0, 0, 0.5], ["Si", "2g", 0, 0.5, 0.7578]], "relaxed_in": "r²SCAN", "before_relaxation": {"source": "a calculated one from the Open Quantum Materials Database", "space_group": "P-4m2", "cell": {"a": 4.116, "c": 5.873}, "sites": [["Li", "1a", 0, 0, 0], ["Li", "1c", 0.5, 0.5, 0.5], ["Ti", "2g", 0, 0.5, 0.238], ["Co", "1b", 0.5, 0.5, 0], ["Rh", "1d", 0, 0, 0.5], ["Si", "2g", 0, 0.5, 0.758]]}}, "notes_on_the_results": {"notes": ["The formation energy is relative to bcc Li, ω-Ti (lower in r²SCAN than its usual form), ferromagnetic fcc Co (lower in r²SCAN than its usual form), fcc Rh and diamond Si.", "No moments survive from a start with parallel spins.", "The band gap is indirect, from R to M. The least direct gap lies at a point near k = (0.26, 0.26, 0). Here k is in the reciprocal axes of the conventional cell."]}, "run_times": {"relaxation_and_ground_state": ["The learned potential PET-OMat, first guess at the structure, which DFT may not use (8 atoms): 7 s on 4 vCPUs (Intel Xeon).", "r²SCAN single point, 2 runs (8 atoms): 13 s (392 k-points) and 16 s (96 k-points, spin-polarised) on 4 vCPUs (Intel Xeon).", "r²SCAN relaxation (8 atoms, 96 k-points, 5 steps): 10 s on 4 vCPUs (Intel Xeon).", "r²SCAN single point with band energies, 3 runs (8 atoms, 96 k-points): from 8 s (bands at 7 k-points) to 14 s (bands at 79 k-points) on 4 vCPUs (Intel Xeon), summing to 35 s.", "Together these used 5.4 vCPU-minutes."]}}